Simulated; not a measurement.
{"formula": "In2(N2H6)F8·2H2O", "space_group": "P-1", "property": "lattice thermal conductivity", "of": {"temperature_K": 600}, "method": {"name": "the phonons' Boltzmann equation with three-phonon, four-phonon and isotope scattering, and wave-like tunnelling between branches, on forces from r²SCAN+rVV10", "program": "The DFT code, phono3py 4.13 and FourPhonon 1.3, with our own scripts for the force constants", "known_error": "In our tests near 300 K, some in PBEsol, crystals that were too anharmonic for this method or had imaginary modes came out at 0.3 to 4 times the measured value."}, "notes": ["An element's sites are numbered in the order in which the structure lists them.", "Wavevectors q are in the reciprocal axes of the conventional cell.", "The remaining notes are on the crystal's structure and ground state.", "The gap in r²SCAN+rVV10 is typically 20 to 30% too narrow, by our tests."], "caution": "Some of these results are doubtful; see the notes after them.", "structure": {"cell": {"a": 5.725, "b": 6.148, "c": 6.743, "alpha": 70.21, "beta": 89.8, "gamma": 81.11}, "sites": [["N", "2i", 0.0632, 0.0345, 0.0732], ["H", "2i", 0.0516, 0.9427, 0.8098], ["H", "2i", 0.0989, 0.3858, 0.2901], ["H", "2i", 0.119, 0.1916, 0.9877], ["H", "2i", 0.2055, 0.9044, 0.1429], ["H", "2i", 0.2301, 0.1325, 0.4439], ["In", "2i", 0.4379, 0.5861, 0.7226], ["O", "2i", 0.2432, 0.2668, 0.3117], ["F", "2i", 0.1391, 0.4264, 0.7783], ["F", "2i", 0.2166, 0.9173, 0.6334], ["F", "2i", 0.3744, 0.6794, 0.0072], ["F", "2i", 0.3869, 0.6918, 0.3829]], "relaxed_in": "r²SCAN+rVV10", "starting_structure": "a measured one from the Crystallography Open Database"}, "values": {"conductivity_W_per_m_K": null}, "ground_state": {"method": "r²SCAN+rVV10", "program": "dft", "energy_above_hull_meV_per_atom": 38, "magnetic_order": "none"}, "notes_on_the_results": {"notes": ["The conductivity isn't settled, since the calculation gives its phonons a mean width of 19.4% of their frequencies, counting none as over 100%, which is too wide for the method, whose limit is 8%. That width may be the method's error, since the crystal has stiff bonds, with phonons up to 3324 cm⁻¹, and where such bonds swing, as in a molecular ion, this method can overstate four-phonon scattering. Without four-phonon scattering, whose calculated rates are unsure once they are so high, the mean width would be 7.6%. The fitted force constants give no imaginary phonon.", "Much of the heat would pass by tunnelling between modes, which this method overestimates in a crystal of weakly bound layers, chains or molecules. The solution itself came to 1.50 W/(m K), as a mean over directions. That and the figures below may be far off, and count as no values. In our tests, crystals that were too anharmonic mostly came out at 0.4 to 0.9 times their measured conductivities, but CuI at 4 times. The force constants were fitted to the forces in 142 randomly displaced supercells, with Born charges found by perturbation theory with r²SCAN.", "By direction, the solution came to 1.35 W/(m K) along a, 1.37 along b and 1.46 along c, and its principal values are 0.96, 1.60 and 1.93. The lowest lies 41° from b. The lowest isn't settled, since much of it is tunnelling between modes, which this method overestimates across weakly bound layers or chains. The middle principal value, 1.60, may be too high, since 71% of it is tunnelling between modes, which this method overestimates across weakly bound chains or molecules.", "The heat capacity is 3.19 MJ/(m³ K). In displacements as large as classical thermal motion's, the cubic forces are 29% of the harmonic ones. The strongest bonds set that figure, which says little of a loosely held atom. Over all the modes, most of which carry little heat, the phonons' widths are on average 19.4% of their frequencies, and would be 7.6% without four-phonon scattering. Four-phonon collisions make 37% of the scattering of those that carry the heat.", "Half of the heat is carried by phonons below 51 cm⁻¹, and nine tenths below 309, in a spectrum that reaches 3324 and whose widest gap runs from 1691 to 2772. Half is carried by free paths of over 3.1 nm, in modes that hold 0.64% of the heat capacity. Half is carried by phonons that are faster than 2.2 km/s, and half by those that live longer than 1.2 ps. These medians follow whichever modes still carry the heat, so more scattering can raise them.", "By frequency, in steps of 50 cm⁻¹ from zero, the shares of the heat are 49, 23, 7, 5, 3, 2, 3 and 3%, with 4% above 400. By branch, counted from the lowest at each wavevector, the first 6 carry 21, 28, 20, 1, 1 and 1%, and the other 66 together 28%.", "These are the 8 modes with the largest shares of the heat on this mesh of 245 wavevectors, each with its number of equivalent wavevectors, its frequency, speed and lifetime, and their joint share: branch 3 at q = (0, 1/7, 0), ×2, 43 cm⁻¹, 5.0 km/s, 3.2 ps, 4.9%; branch 3 at q = (1/7, 0, 0), ×2, 42 cm⁻¹, 5.0 km/s, 2.2 ps, 3.6%; branch 2 at q = (1/7, 0, 0), ×2, 23 cm⁻¹, 2.6 km/s, 7.6 ps, 3.3%; branch 2 at q = (0, 1/7, 0), ×2, 23 cm⁻¹, 2.6 km/s, 6.2 ps, 2.7%; branch 2 at q = (0, 1/7, 1/5), ×2, 27 cm⁻¹, 2.9 km/s, 3.4 ps, 2.2%; branch 3 at q = (1/7, 1/7, 0), ×2, 47 cm⁻¹, 4.0 km/s, 1.9 ps, 1.9%; branch 3 at q = (0, 0, 1/5), ×2, 59 cm⁻¹, 4.7 km/s, 1.1 ps, 1.9%; branch 1 at q = (0, 1/7, 0), ×2, 18 cm⁻¹, 2.2 km/s, 5.7 ps, 1.7%. The modes nearest Γ also stand for the longer waves that the mesh misses, so their shares, and those of the lowest frequencies, depend on the mesh. The four-phonon rates are sampled at random, so the lifetime and share of a mode that is scattered mostly that way can be far off.", "It would be 20% higher without four-phonon scattering, the same with one isotope of each element, and the same by relaxation times. Tunnelling between modes gives 74% of it, or 1.1 W/(m K), which is left out of the shares of the heat above. Our own correction for the longest sound waves, which phono3py's mesh samples poorly, gives 5% of the conductivity. In grains of 100 nm, whose walls scatter every phonon, it is 1.48 W/(m K), or 99% as much. That includes 1.1 W/(m K) of tunnelling, which was calculated again with the walls' scattering added to the modes' widths. Of the heat in those grains, tunnelling aside, half is carried below 52 cm⁻¹ and nine tenths below 318, and the lowest three branches carry 68%. Tunnelling isn't calculated again for the mean values without four-phonon scattering and with one isotope of each element, but is held at 1.1 W/(m K).", "By the fitted force constants, the lowest optical mode at Γ is 86 cm⁻¹, moving the atoms mostly along a, with 69% of its kinetic energy on F (35% on F4 and 22% on F3) and 26% on In; and the lowest mode of the waves that double the cell, at q = (1/2, 1/2, 0), is 39 cm⁻¹, moving the atoms mostly along c, with 55% of its kinetic energy on In and 43% on F (15% on F1 and 13% on F3). Under 40 cm⁻¹ the fit can be off by tens of cm⁻¹, and can hide a weak instability. A mode can be low because its atoms are heavy, so these shares needn't show which atom is held most loosely.", "At 600 K its phonons are strongly damped. Heat then also shifts their frequencies, which is left out, and can change the value by a third or more. The widths and the four-phonon share may be too high, and the conductivity too low, since the crystal has stiff bonds, with phonons up to 3324 cm⁻¹, and where such bonds swing, as in a molecular ion, this method can overstate four-phonon scattering. Hydrogen's zero-point motion is large, and its effect on the force constants is left out. In our test, r²SCAN gave LiH 1.5 times its measured conductivity, and NaH 3 times a pressed pellet's.", "A separate calculation of its harmonic spectrum, by frozen waves, found no imaginary mode at its own wavevectors."]}, "run_times": {"this_property": ["Drawing of randomly displaced supercells: 6 s on 4 vCPUs (AMD EPYC).", "r²SCAN+rVV10 single point, 146 runs: from 4 s (72 atoms, 4 k-points) to 30 s (120 atoms, 6 k-points) on 16 vCPUs (AMD EPYC), summing to 22 min.", "r²SCAN DFPT permittivity and Born charges with their ground state (24 atoms, 48 k-points, further k-points of its own for the field's response): 15 s on 16 vCPUs (AMD EPYC).", "phono3py and FourPhonon, phonon Boltzmann transport with three-phonon scattering and randomly sampled four-phonon processes, after a fit of force constants to given forces (24 atoms, 245 three-phonon q-points): 25 min on 16 vCPUs (AMD EPYC).", "Together these used 12 vCPU-hours."]}}